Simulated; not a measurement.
{"formula": "Y2ZnGa", "space_group": "P4/mmm", "property": "electric field gradients and quadrupole couplings", "method": {"name": "r²SCAN", "program": "dft", "known_error": "In our tests on 74 crystals, 83 quadrupole couplings of various elements lay typically 10% from the measured ones, and within 25% four times in five, though small ones can be far off."}, "notes": ["The gradients are for atoms at rest. Vzz is the tensor's principal value of largest size. A coupling is the size of eQVzz/h, for the isotope's tabulated quadrupole moment Q (Stone, IAEA, INDC(NDS)-0833, 2021)."], "caution": "Some of these results are doubtful; see the notes after them.", "values": {"sites": {"Y": {"Vzz_1e21_V_per_m2": -0.11, "asymmetry": 0.33}, "Zn": {"Vzz_1e21_V_per_m2": -0.92, "asymmetry": 0.0, "isotope": "67Zn", "quadrupole_coupling_size_MHz": 2.72, "highest_NQR_line_MHz": 0.816}, "Ga": {"Vzz_1e21_V_per_m2": 1.3, "asymmetry": 0.0, "Vzz_axis": "along c", "isotope": "69Ga", "quadrupole_coupling_size_MHz": 5.37, "highest_NQR_line_MHz": 2.69}}}, "structure": {"cell": {"a": 5.04, "c": 3.566}, "sites": [["Y", "2e", 0, 0.5, 0.5], ["Zn", "1a", 0, 0, 0], ["Ga", "1c", 0.5, 0.5, 0]], "relaxed_in": "r²SCAN", "starting_structure": "a calculated one from the Alexandria database"}, "ground_state": {"method": "r²SCAN", "program": "dft", "energy_above_hull_meV_per_atom": 39, "magnetic_order": "none"}, "notes_on_the_results": {"notes": ["By Löwdin's projections, Ga's p orbital along the axis of Vzz holds 0.78 electrons, and the two across it 0.93 each on average. These counts move charge from anions to cations, so they compare only between sites with like neighbours, and to about 0.03 electron. In our tests an imbalance of under 0.2 electron followed the gradient poorly.", "At Y and Zn, a coarser mesh of k-points may change the gradient by up to a quarter, or by 0.04 × 10²¹ V/m² where it is small.", "The remaining notes are on the crystal's structure and ground state.", "Another structure of this formula, one from the Materials Project in space group Fm-3m, lies 9 meV per atom below the crystal."]}, "run_times": {"this_property": ["r²SCAN single point with electric field gradients (4 atoms, 10,752 k-points): 24 s on 16 vCPUs (Intel Xeon).", "r²SCAN single point with electric field gradients (4 atoms, 4,096 k-points): 59 s on 4 vCPUs (Intel Xeon).", "r²SCAN single point (4 atoms, 2,420 k-points): 24 s on 4 vCPUs (Intel Xeon).", "Together these used 12 vCPU-minutes."]}}